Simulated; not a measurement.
{"formula": "KCaScCl6", "space_group": "P-31c", "property": "Bader charges", "method": {"name": "r²SCAN+rVV10, with Bader's analysis of the density", "program": "our DFT code", "known_error": "In our tests on over 100 crystals, our DFT code's and VASP's mean charges of an element differed by 0.01 e in the median, and by about 0.3 e at most, in perchlorates, where our DFT code's match a calculation with all the electrons."}, "notes": ["A Bader charge is not an oxidation state: in a salt it's usually smaller, and in an alloy it also counts how the atoms share the space.", "Our own script averages the atoms' charges, and gives any maximum of the density on a bond between two like atoms of a non-metal or metalloid to those atoms.", "The remaining notes are on the crystal's structure and ground state.", "The gap of a halide in r²SCAN+rVV10 is typically 25 to 35% too narrow, by our tests."], "values": {"mean_charges_e": {"K": 0.88, "Ca": 1.6, "Sc": 2.03, "Cl": -0.75}, "mean_basin_volumes_Å3": {"K": 21.6, "Ca": 13.1, "Sc": 9.6, "Cl": 35.1}}, "structure": {"cell": {"a": 6.836, "c": 12.871}, "sites": [["K", "2b", 0, 0, 0], ["Ca", "2c", "1/3", "2/3", 0.25], ["Sc", "2d", "2/3", "1/3", 0.25], ["Cl", "12i", 0.0249, 0.3816, 0.6374]], "relaxed_in": "r²SCAN+rVV10", "starting_structure": "a calculated one from the Alexandria database"}, "ground_state": {"method": "r²SCAN+rVV10", "program": "our DFT code", "energy_above_hull_meV_per_atom": 4, "magnetic_order": "none"}, "notes_on_the_results": {"notes": ["The basins leave out 2% of the cell, where the density is under 0.001 electrons per bohr³."]}, "run_times": {"this_property": ["Our DFT code, r²SCAN+rVV10 single point with Bader charges (18 atoms, 75 k-points): 18 s on 4 vCPUs (AMD EPYC)."]}}